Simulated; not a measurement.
{"formula": "Ti2CuZn6", "space_group": "Cmmm", "property": "magnetic ground state among collinear orders", "method": {"name": "r²SCAN", "program": "dft", "known_error": "On metals with no moment on V to Ni or in an f shell in our tests, it told rightly whether a magnet has a net moment or is an antiferromagnet in 4 of 7, gave moments to 7 of 18 that have no magnetic order, and made weak magnets' moments several times too large. Its competing phases and elements may have used any of our builds. Put on one zero, their energies agreed within 0.13 meV per atom in nine of ten, but about one magnetic run in fifty ended in another state."}, "notes": ["The moments are spins alone, and a site's is that within a sphere whose radius is about 0.4 of its atom's shortest bond."], "caution": "Some of these results are doubtful; see the notes after them.", "values": {"magnetic_order": "antiferromagnetic", "kind_of_order_is_decided_in_this_method": false, "net_moment_μB_per_formula_unit": 0.0, "site_moments_μB": {"Ti": [0.3, -0.3]}, "list_of_orders": [{"order": "the ground state's order (spins opposed in all of the Ti–Ti pairs at 4.00 Å)", "energy_meV_per_magnetic_atom": -1.3}, {"order": "no moments", "energy_meV_per_magnetic_atom": 0}]}, "structure": {"cell": {"a": 6.321, "b": 10.399, "c": 3.997}, "sites": [["Ti", "4i", 0, 0.2849, 0], ["Cu", "2c", 0.5, 0, 0.5], ["Zn", "4g", 0.2294, 0, 0], ["Zn", "8q", 0.1952, 0.1401, 0.5]], "relaxed_in": "r²SCAN", "starting_structure": "a calculated one from the Alexandria database"}, "ground_state": {"method": "r²SCAN", "program": "dft", "energy_above_hull_meV_per_atom": 99}, "notes_on_the_results": {"notes": ["By their coarse meshes of k-points, the list's energies can be several meV off.", "The magnetic order is undecided, since the lowest states are too close to rank with confidence. The values are for one of them. Spins are parallel out to 3.24 Å, and opposed in all of the Ti–Ti pairs at 4.00 Å and in all at 4.47 Å. Only some starts reach its moments, and DFT often gives such a metal moments that the real one lacks, so this one's may not be real.", "This is the lowest state found from 14 collinear starts. The list's distances and energies, per Ti, are from rougher runs with fewer k-points, on the structure relaxed from parallel spins. With the full k-points, and relaxed only where that promised a gain, this state lies 0.9 meV per Ti below the state without moments. Relaxing this order promised next to no gain, so its structure is the one to which the parallel start relaxed."]}}